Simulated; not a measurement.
{"formula": "NiAsS", "space_group": "Pmn2_1", "property": "Bader charges", "method": {"name": "r²SCAN, with Bader's analysis of the density", "program": "our DFT code", "known_error": "In our tests on over 100 crystals, our DFT code's and VASP's mean charges of an element differed by 0.01 e in the median, and by about 0.3 e at most, in perchlorates, where our DFT code's match a calculation with all the electrons."}, "notes": ["A Bader charge is not an oxidation state: in a salt it's usually smaller, and in an alloy it also counts how the atoms share the space.", "Our own script averages the atoms' charges, and gives any maximum of the density on a bond between two like atoms of a non-metal or metalloid to those atoms.", "Electrons between the atoms, as in an electride, count as an atom's unless the density has a maximum there.", "The remaining notes are on the crystal's structure and ground state.", "r²SCAN can give a metal moments that are too large, or that the real one lacks, and can choose the wrong order."], "values": {"mean_charges_e": {"Ni": 0.41, "As": 0.23, "S": -0.63}, "mean_basin_volumes_Å3": {"Ni": 10.8, "As": 17.8, "S": 18.7}}, "structure": {"cell": {"a": 3.556, "b": 4.699, "c": 5.663}, "sites": [["Ni", "2a", 0, 0.2404, 0], ["As", "2a", 0, 0.4527, 0.3803], ["S", "2a", 0, 0.0577, 0.6228]], "relaxed_in": "r²SCAN", "starting_structure": "a calculated one from the Alexandria database"}, "ground_state": {"method": "r²SCAN", "program": "our DFT code", "energy_above_hull_meV_per_atom": 0, "magnetic_order": "ferromagnetic"}, "run_times": {"this_property": ["Our DFT code, r²SCAN single point with Bader charges (6 atoms, 1,008 k-points, spin-polarised): 65 s on 16 vCPUs (AMD EPYC)."]}}